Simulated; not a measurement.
{"film": "amorphous In–Ga–Zn oxide (In:Ga:Zn = 3:1:1)", "defect": "one H in an oxygen vacancy", "method": "Plane-wave PAW DFT in VASP 6.6.1, with the potentials In_d, Ga_d_GW, Zn, O and H, at 450 eV, in a periodic amorphous cell of about 72 metal atoms, made self-consistent at the one k-point (¼, ¼, ¼). Each run begins with a rough one in PBEsol, which in a charged cell gives a BRMIX warning, as it starts from neutral atoms. Every run is a single point at a structure that r²SCAN relaxed in our DFT code, in a cell that a learned potential had quenched. A defect's structure is a minimum from a search about one site. It needn't be the lowest there, nor its charge the stable one. The cell has one defect for about 100 O, and a uniform background cancels any charge. Its O are matched to the perfect film's by the least movement, which also names any vacant site, and a distance from the defect is from the nearest of that site and its H. r²SCAN and LAK are meta-GGAs, and HSE06 is a screened hybrid. A shift is a core electron's binding energy, as XPS sees it, less its element's mean in the perfect cell. An initial-state shift has no hole, and is that of the depth of r²SCAN's 1s level, for the metals too. A shift with the hole comes from the cost in total energy of taking an electron from one atom's O 1s, In 3d, Ga 2p or Zn 2p shell and out of the cell, while the valence electrons relax, without spin, and the atoms and the other core electrons are held. That cost less the 1s level's depth is set against its mean over eight O, or two atoms of that metal, drawn at random from the perfect cell, and the difference is added to the initial-state shift. A defect's cell is aligned with the perfect one on the levels of the half of the atoms that lie furthest from the defect. The atoms described are any hydroxyl's O, the nearest metal to any H on metal and, where electrons are trapped, the nearby metal or pair of metals whose spheres gain most s electrons in r²SCAN. Beside an H, those must also match the metals that hold the electrons in our DFT code. If that leaves no O or no metal, the most changed one is added, which is that within 4 Å whose 1s level the defect moves most, up or down. In, Ga and Zn count as bonded to O within 2.65, 2.35 and 2.5 Å, and to H within 2.45, 2.2 and 2.25, and H to O within 1.3.", "film's_making": "The film is modelled by 8 cubic, periodic and stoichiometric cells of 168 atoms, with no surface and no hydrogen of their own. A learned potential cooled each from a melt, at 10 K/ps from 1,900 to 700 K, at no pressure. r²SCAN relaxed the cells to zero pressure, though a cube keeps a shear stress of about 1 GPa, and aged them: it put a vacancy (neutral, and +2) or a proton at each O, or a hydride beside each metal atom, relaxed, undid that and relaxed again, and kept any form that was over 0.04 eV lower with no O–O or metal–metal bond. A wider search can still find lower ones. A sputtered or ALD film isn't made so, and its structure may differ.", "known_errors": "An initial-state shift can have the wrong sign beside a defect: in our first 450 or so defects, r²SCAN's hole added 0.4 to 1.0 eV at a hydroxyl, and took 0.3 to 1.0 eV from a metal with trapped electrons, 0.2 ± 0.1 from a hydride's metal and 0.1 ± 0.2 from an O beside a vacancy. Beside a charged defect that was alone, with no free carriers, the shifts would be roughly 0.2 eV higher for each positive charge and lower for each negative one, which can be 100% of them, and that isn't added. The few drawn atoms leave the zero of the shifts with a hole unsure by about 0.04 eV, or 8% of a shift of 0.5 eV. In five defects' cells, a cutoff of 600 eV or four k-points moved r²SCAN's shifts by at most 0.01 eV, or 2% of their mean size. Between gases, such shifts were within about 5% of those of PySCF with all electrons, though each metal had only two or three gases. No larger cell was tried, and no second code has repeated a film.", "lab_check": "Against hydroxyls' measured O 1s shifts in eight crystalline hydroxides and oxyhydroxides, r²SCAN's were 14% (0.16 eV) off on average, mostly too small, which passes our bar of 25%. LAK's and HSE06's were 12% off. In amorphous InGaZnO₄, ZnGa₂O₄ and ZnAl₂O₄, seven separations of O 1s from a metal's line, less the same in that metal's own oxide, were 92% (0.23 eV) off in r²SCAN, which misses that bar, though the sources themselves scatter by 0.1 to 0.3 eV. The shifts of metal–metal bonds in GaSe and InSe had the right sign and were 33% too small, but are too few for a test. No shift at a vacancy or a hydride was checked.", "series": "XPS shifts: single H atoms in oxygen vacancies in amorphous In–Ga–Zn oxide (In:Ga:Zn = 3:1:1)", "cell": {"name": "cell 4, site 160", "atoms_with_no_defect": "In42 Ga14 Zn14 O98", "side_Å": 13.01, "film's_density_g/cm³": 6.27}, "charge": "+1", "hydrogen_is": "H on metal", "metals_about_the_vacant_site_in_the_perfect_film": "In3Ga", "atoms_within_4_Å_of_the_defect_or_described_below,_by_their_numbers_in_this_cell,_xyz_in_Å": "the vacant site: 0.00 0.00 -0.13; H 167: 0.00 0.00 0.00; Ga 51: -0.50 -0.41 1.75; In 24: 1.57 -1.67 -0.05; In 7: -1.93 -1.36 -0.72; In 31: 0.59 2.31 0.72; O 113: 1.40 -0.90 1.92; O 106: -0.59 -2.47 0.59; O 105: -2.34 -0.60 1.24; O 123: -0.10 1.30 2.41; O 166: -2.35 0.47 -1.55; O 135: 1.71 2.07 -1.03; In 34: -0.69 1.52 -2.46; O 158: -1.15 2.64 -0.64; O 133: 1.31 -2.28 -1.99; O 82: -0.46 -0.22 -3.56; Ga 44: -2.94 1.86 -0.53; O 87: 3.37 -0.80 -0.83; O 102: 2.66 1.98 1.52; O 160: -1.01 -1.61 3.21; In 4: 3.61 1.21 -0.29; O 137: -1.40 -3.09 -1.88; In 21: 1.95 0.90 3.21", "atoms": [{"line": "O 1s of atom 106", "is": "the most changed O within 4 Å", "neighbours_(and_how_many_O_each_metal_has)": "In at 2.18 Å (5 O), In at 2.22 Å (5 O), In at 2.36 Å (6 O), In at 2.39 Å (5 O)", "from_the_defect_Å": 2.61, "in_the_perfect_film": "In at 2.16 Å (5 O), In at 2.22 Å (6 O), In at 2.25 Å (6 O), In at 2.50 Å (6 O)", "moved_from_there_Å": 0.11, "initial-state_shift_in_r²SCAN_eV": 0.1, "of_which_the_change_from_the_perfect_film_eV": 0.39, "shift_with_the_hole_eV": {"r²SCAN": -0.24, "LAK": -0.26, "HSE06": -0.23}}, {"line": "Ga 2p of atom 51", "is": "the nearest metal to an H on metal", "neighbours": "O at 1.88, 1.92, 1.96 and 1.97 Å; H at 1.86 Å; nearest metal In at 3.01 Å", "from_the_defect_Å": 1.86, "in_the_perfect_film": "O at 1.88, 1.93, 1.98, 1.99 and 2.00 Å; nearest metal In at 2.94 Å", "moved_from_there_Å": 0.03, "initial-state_shift_in_r²SCAN_eV": 0.47, "of_which_the_change_from_the_perfect_film_eV": 0.38, "shift_with_the_hole_eV": {"r²SCAN": 0.29, "LAK": 0.34, "HSE06": 0.27}}], "other_atoms_within_4_Å": {"columns": "the atom (and its neighbours), its distance from the defect in Å, its initial-state shift in r²SCAN, and the change in that from the perfect film, in eV", "rows": ["In 24 (5 O and 1 H, was 6 O) 2.29 0.14 0.30", "In 7 (5 O, was 6 O) 2.44 0.19 0.34", "In 31 (5 O, was 6 O) 2.50 0.49 0.31", "O 113 (In3Ga) 2.54 0.37 0.34", "O 105 (In2Ga2) 2.71 0.43 0.32", "O 123 (In2Ga) 2.74 0.22 0.28", "O 166 (In2Ga) 2.79 0.12 0.33", "O 135 (In2Ga) 2.83 0.52 0.31", "In 34 (5 O) 2.87 0.41 0.05", "O 158 (In3Ga) 2.93 0.94 0.16", "O 133 (In3, was In4) 3.22 -0.52 -0.03", "O 82 (In3) 3.47 -0.48 0.00", "Ga 44 (4 O) 3.50 0.66 0.14", "O 87 (In3Zn) 3.53 0.02 0.03", "O 102 (In3Zn) 3.65 0.13 0.16", "O 160 (In3Ga) 3.73 0.62 0.20", "In 4 (5 O) 3.81 0.20 0.11", "O 137 (In4) 3.81 0.17 0.14", "In 21 (6 O) 3.86 -0.08 0.16"]}, "initial-state_shifts_in_r²SCAN_of_the_cell's_97_O": {"mean_change_from_the_perfect_film_of_the_13_within_4_Å_eV": 0.2, "greatest_eV": {"here": 0.94, "at_the_same_sites_in_the_perfect_film": 0.81}, "number_over_+0.8_eV": {"here": 2, "at_the_same_sites_in_the_perfect_film": 1}}, "rough_addition_to_the_shifts_beside_the_defect_if_it_were_alone,_with_no_background_or_free_carriers,_as_a_point_charge_in_the_film's_calculated_static_permittivity_eV": 0.18, "mean_seconds_for_one_hole_on_16_vCPUs,_with_the_last_two_starting_from_r²SCAN's_orbitals": {"the start in PBEsol": 300, "r²SCAN": 464, "LAK": 617, "HSE06": 3102}, "run_times": ["r²SCAN ground state, with core levels and field gradients, in VASP, 2 runs (168 atoms): 827 to 842 s each on 16 vCPUs (AMD EPYC).", "single points with a core hole in r²SCAN, then LAK, then HSE06, in VASP, 2 runs (168 atoms): 4,276 to 4,693 s each on 16 vCPUs (AMD EPYC).", "LAK ground state, with core levels and field gradients, in VASP (168 atoms): 881 s on 16 vCPUs (AMD EPYC).", "HSE06 ground state, with core levels and field gradients, in VASP (168 atoms): 3,054 s on 16 vCPUs (Intel Xeon)."]}